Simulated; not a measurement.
{"formula": "Cs2NaAlBi2", "space_group": "Ibam", "property": "orbital make-up of the electronic states", "method": {"name": "r²SCAN+rVV10, with Löwdin's projections of the states", "program": "our DFT code", "known_error": "In our tests on 61 crystals, our DFT code and VASP agreed within 0.05 eV on a centre and 1 point on a share nine times in ten, but another choice of orbitals often changes a share by 10 to 60% of itself, and typically moves a centre by 0.1 eV, or by 0.3 for an early metal's d and 0.7 for a metal's p."}, "notes": ["Our DFT code projects the states on free atoms' orbitals, made orthogonal by Löwdin's method, and our own script averages over energy, so counts and shares are approximate.", "A shell's centre is the mean energy of the middle 80% of its filled states, over all its element's atoms, and its marks are the means around their 10% and 90% points. Its count includes its share of the bonds, so a formally empty shell has one too.", "Energies are from the valence-band top, and states are counted down to −17 eV. A shell may have gaps between its marks, so its centre is a mean and needn't be a level. Weight in a distant band can pull a mark far out, and the centre too.", "The shares of the highest filled and the lowest empty state are means over any states that are degenerate with them. Those within 0.3 eV can differ, since a flatter band nearby can outweigh that state.", "The empty d shell of Cs isn't projected on, so the other atoms' shares take in part of that weight.", "These states are calculated without spin–orbit coupling, which would split Bi 6p and Cs 5p, and could mix or swap the make-up of the band edges.", "The remaining notes are on the crystal's structure and ground state.", "The ground state's two gaps alone don't show whether spin–orbit coupling has inverted the bands.", "Without spin–orbit coupling, the gap in r²SCAN+rVV10 of a compound of Pb, Bi or Po can be far wider than the real one, as it is in PbTe and Bi₂Te₃.", "With spin–orbit coupling a gap in r²SCAN+rVV10 is usually too narrow, unless the bands are inverted, so it needn't be nearer the real one than the gap without."], "caution": "Some of these results are doubtful; see the notes after them.", "structure": {"cell": {"a": 7.435, "b": 17.159, "c": 7.236}, "sites": [["Cs", "8j", 0.2298, 0.1711, 0], ["Na", "4a", 0, 0, 0.25], ["Al", "4b", 0.5, 0, 0.25], ["Bi", "8j", 0.2071, 0.4096, 0]], "relaxed_in": "r²SCAN+rVV10", "starting_structure": "a calculated one from the Open Quantum Materials Database"}, "values": {"filled_shells": {"Cs 5p": {"electrons_per_atom": 6.0, "centre_eV": -9.6, "lower_mark_eV": -10.0, "upper_mark_eV": -9.3}, "Al 3p": {"electrons_per_atom": 1.9, "centre_eV": null, "lower_mark_eV": null, "upper_mark_eV": -1.0}, "Bi 6s": {"electrons_per_atom": 1.7, "centre_eV": -10.05, "lower_mark_eV": -10.8, "upper_mark_eV": -7.2}, "Bi 6p": {"electrons_per_atom": 4.2, "centre_eV": -1.28, "lower_mark_eV": -3.7, "upper_mark_eV": -0.2}}, "shares_within_0.3_eV_of_the_valence_band_top_percent": {"Bi 6p": 91, "Al 3p": 1, "the rest": 7}, "shares_within_0.3_eV_of_the_conduction_band_bottom_percent": {"Bi 6s": 20, "Bi 6p": 13, "the rest": 66}, "shares_of_the_highest_filled_state_percent": {"Bi 6p": 95, "the rest": 5}, "shares_of_the_lowest_empty_state_percent": {"Bi 6s": 25, "Bi 6p": 4, "the rest": 70}}, "ground_state": {"method": "r²SCAN+rVV10", "program": "our DFT code", "energy_above_hull_meV_per_atom": 0, "magnetic_order": "none"}, "notes_on_the_results": {"notes": ["Part of Al 3p lies far down, among the s bands, which pull its lower mark down to −10.3 eV, and can pull its centre too, which comes out at −3.41 eV, so neither is given as a value.", "The highest energy at which Cs 5p holds most of the states is −9.20 eV, and the next band begins 4.65 eV above that.", "The rest of the states lies in shells that aren't named, such as most elements' outer s, or in no orbital, as between the atoms. At the conduction-band bottom it is so large that the named shells are a poor description. Most metals' empty p shells aren't projected on, so their neighbours' counts and shares take in part of that weight."]}, "run_times": {"this_property": ["Our DFT code, r²SCAN+rVV10 single point with density of states (12 atoms, 4×4×4 k-mesh, 9×9×9 k-mesh for the density of states): 28 s on 16 vCPUs (AMD EPYC)."]}}